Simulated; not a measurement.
{"formula": "MgCoZn2", "space_group": "I4/mmm", "property": "relaxed structure and formation energy", "method": {"name": "r²SCAN", "program": "dft", "known_error": "On magnetic metals in our tests, it missed measured formation enthalpies by 0.08 eV per atom and volumes by 2% on average. Its competing phases and elements may have used any of our builds. Put on one zero, their energies agreed within 0.13 meV per atom in nine of ten, but about one magnetic run in fifty ended in another state."}, "notes": ["A learned potential took the relaxation's first steps, and DFT finished it. No distortion of lower symmetry was looked for, except any that an order of spins or orbitals brings, so the crystal may be unstable against one.", "The hull is built from a list of measured and predicted phases of these elements, in the same method. Most of those were relaxed by a learned potential and then loosely by DFT, which in a few left the potential's cell as it was.", "In our tests the cohesive energies of 22 transition metals missed by 0.4 eV per atom on average, and a compound carries its elements' errors in proportion.", "The states at the Fermi level are averaged over about 0.1 eV.", "The formation energy is relative to hcp Mg, ferromagnetic fcc Co (lower in r²SCAN than its usual form) and hcp Zn.", "r²SCAN puts the magnetic metals Cr, Fe and Co too low in energy beside many of their compounds, so one that has been made can seem unstable, most of all where that element is among its competing phases. In our tests, the formation energies of CoSb, Co₂P, Zr₂Co, HfCo₂, FeGe, FeSi and Cr₃Si lay about 0.1 to 0.2 eV per atom above measured ones, but those of Pt's alloys with Cr or Fe (CrPt₃, FePt, FePt₃ and Fe₃Pt) lay about as far below.", "r²SCAN can give a metal moments that are too large, or that the real one lacks, and can choose the wrong order."], "caution": "Some of these results are doubtful; see the notes after them.", "structure": {"cell": {"a": 3.723, "c": 7.943}, "sites": [["Mg", "2a", 0, 0, 0], ["Co", "2b", 0, 0, 0.5], ["Zn", "4d", 0, 0.5, 0.25]], "relaxed_in": "r²SCAN", "before_relaxation": {"source": "a calculated one from the Alexandria database", "space_group": "Immm", "cell": {"a": 3.092, "b": 4.244, "c": 8.661}, "sites": [["Mg", "2a", 0, 0, 0], ["Co", "2c", 0.5, 0.5, 0], ["Zn", "4j", 0.5, 0, 0.2735]]}}, "values": {"formation_energy_eV_per_atom": -0.017, "energy_above_hull_meV_per_atom": 107, "cohesive_energy_eV_per_atom": 2.36, "band_gap_eV": 0.0, "states_at_fermi_level_per_eV_per_atom": 0.25, "unenhanced_sommerfeld_coefficient_mJ_per_K2_per_mol_of_atoms": 0.59, "density_g_per_cm3": 6.46, "volume_Å3_per_atom": 13.76, "magnetic_order": "ferromagnetic", "kind_of_order_is_decided_in_this_method": false, "net_moment_μB_per_formula_unit": 1.11, "dimensions_of_bonding": 3, "is_polar": false, "nearest_neighbours_Å": {"Mg–Co": 2.63, "Zn–Zn": 2.63}, "neighbours": {"Mg": "4 Co at 2.63 Å and 8 Zn at 2.72 Å [cuboctahedron]", "Co": "4 Mg at 2.63 Å and 8 Zn at 2.72 Å [cuboctahedron]", "Zn": "4 Zn at 2.63 Å, 4 Mg at 2.72 Å and 4 Co at 2.72 Å [cuboctahedron]"}, "shortest_distances_of_other_pairs_Å": {"Mg–Mg": 3.72, "Co–Co": 3.72}, "lowest_mixture_of_other_formulas": [{"formula": "MgZn2", "space_group": "P6_3/mmc", "share_of_atoms": 0.75, "formation_energy_eV_per_atom": -0.165, "structure_is_from": "the Materials Project"}, {"formula": "Co", "share_of_atoms": 0.25}], "energy_above_that_mixture_meV_per_atom": 107}, "notes_on_the_results": {"notes": ["The crystal's relaxation moved far from the starting structure.", "The crystal's relaxation began in space group Immm with 4 atoms in the primitive cell, and ended within 0.03 Å of the higher symmetry of space group I4/mmm.", "Another structure of this formula, one built by analogy with a form of MgIrZn₂, in space group Fm-3m, lies 71 meV per atom above the crystal.", "The magnetic order is undecided, since the states that were compared may fill their orbitals differently."]}, "run_times": {"relaxation_and_ground_state": ["The learned potential PET-OMat, first guess at the structure, which DFT may not use (4 atoms): 9 s on 4 vCPUs (AMD EPYC).", "r²SCAN single point, 17 runs: from 6 s (4 atoms, 147 k-points, spin-polarised) to 21 s (8 atoms, 288 k-points, spin-polarised, light settings) on 4 vCPUs (Intel Xeon), summing to 3.4 min.", "r²SCAN single point, 11 runs (spin-polarised): from 6 s (8 atoms, 400 k-points, light settings) to 55 s (16 atoms, 420 k-points) on 16 vCPUs, summing to 3.3 min.", "r²SCAN relaxation, 6 runs (spin-polarised): from 9 s (4 atoms, 768 k-points, 7 steps) to 43 s (4 atoms, 3,840 k-points, 9 steps) on 16 vCPUs, summing to 2.3 min.", "r²SCAN relaxation (8 atoms, 360 k-points, spin-polarised, 9 steps): 2.1 min on 16 vCPUs (AMD EPYC).", "r²SCAN single point, 2 runs (8 atoms, spin-polarised): 49 s (768 k-points) and 96 s (720 k-points) on 16 vCPUs (AMD EPYC).", "r²SCAN single point with band energies, 2 runs (4 atoms, 3,840 k-points, spin-polarised): 8 s (bands at 27 k-points) and 9 s (bands at 605 k-points) on 16 vCPUs (AMD EPYC).", "Together these used 3.0 vCPU-hours."]}}